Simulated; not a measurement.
{"formula": "Al4SnO7", "space_group": "Pmn2_1", "property": "point defect", "of": {"defect": "Sb on Sn's site"}, "method": {"name": "HSE06 supercell at one k-point, with the atoms held where r²SCAN left them after a search in PBEsol, and corrected for its size", "program": "VASP 6.6.1, with our DFT code for the band gap and the permittivities, and pydefect 0.10.1 for the correction"}, "notes": ["Charges from +1 to −3 were calculated, in a supercell of 96 atoms whose images lie 10.4 Å apart. There, at one mean-value k-point, away from Γ, VASP relaxed 16 defect structures with PBEsol, and then, with r²SCAN, the best at each charge that the defect held. A relaxation stops, often at its first step in the second functional, once it is predicted to gain under 4 meV more in the first or 8 meV in the second, and that gain is counted. One that runs out of steps may have up to 50 meV left. The size correction (after Kumagai and Oba) uses a static permittivity of 5.7 to 8.5 by axis.", "No charge more positive than +1 was calculated, so this Sb was never pentavalent, and a level may be missing low in the gap. Only the nearest neighbours are listed, so longer bonds may be left out.", "The remaining notes are on the crystal's structure and ground state.", "The gap in r²SCAN is typically 20 to 30% too narrow, by our tests."], "caution": "Some of these results are doubtful; see the notes after them.", "values": {"host_band_gap_eV": 4.67, "stable_charges": null, "transition_levels": [{"charges": "+1/0", "above_valence_band_eV": 3.15, "below_conduction_band_eV": 1.52}, {"charges": "0/-1", "above_valence_band_eV": 3.68, "below_conduction_band_eV": 0.98}, {"charges": "-1/-3", "above_valence_band_eV": null, "below_conduction_band_eV": null}]}, "structure": {"cell": {"a": 12.64, "b": 5.177, "c": 4.966}, "sites": [["Al", "4b", 0.1207, 0.1699, 0], ["Al", "4b", 0.2443, 0.6732, 0.0139], ["Sn", "2a", 0, 0.6663, 0.3401], ["O", "2a", 0, 0.3104, 0.1005], ["O", "4b", 0.1237, 0.8375, 0.0835], ["O", "4b", 0.1479, 0.1957, 0.6646], ["O", "4b", 0.2199, 0.3643, 0.1676]], "relaxed_in": "r²SCAN", "starting_structure": "a calculated one from the Alexandria database"}, "ground_state": {"method": "r²SCAN", "program": "our DFT code", "energy_above_hull_meV_per_atom": 110, "magnetic_order": "none"}, "notes_on_the_results": {"notes": ["VASP then ran HSE06 on five of the defect's structures and on the perfect cell, with the atoms held. Those are the states that were stable in r²SCAN or might become so, and the hybrid hasn't tested any other charge. The valence-band top is the perfect cell's highest level, moved by r²SCAN's step from its k-point to the true top, and the gap of 4.7 eV is HSE06's by our DFT code. These values leave out spin–orbit coupling, which narrows the ground state's gap by 0.02 eV.", "The study in r²SCAN has these doubts. At a charge of −3, but for the move of the conduction-band bottom to HSE06's, electrons are bound hardly more deeply than in the perfect crystal, if at all, and may lie on the host. So that charge isn't counted. Whether a charge more negative than −1 is stable isn't known, since that turns on an energy that this method can't give. The hybrid ran only on its structures, so a level beside a charge of −3 isn't settled here either.", "As the Fermi level rises through the gap, the defect's charge seems to go from +1 to 0, then −1, then −3. (+1/0) lies 3.15 eV above the valence-band top and 1.52 eV below the conduction-band bottom. (0/−1) lies 3.68 eV above the valence-band top and 0.98 eV below the conduction-band bottom. (−1/−3) isn't settled, and came out 4.32 eV above the valence-band top and 0.34 eV below the conduction-band bottom. It takes more than one electron at once (negative U), and there the charge −2 lies 0.38 eV higher.", "Counting from the valence-band top, the study from r²SCAN's energies, in the same gap, has (+1/0) at 3.09 eV; (0/−1) at 3.75 eV; (−1/−3) at 4.32 eV. Not all of that study's levels are settled.", "At a charge of +1, it has 3 O at 2.03 Å, where Sn had 3 O at 2.20 Å. At a charge of 0, with one unpaired electron and 74% of the atoms' spin on one Sb, it has 2 O at 2.09 to 2.13 Å, where Sn had 3 O at 2.20 Å (of which 1 O is now 2.67 Å away), and lies 0.3 Å off the site. At a charge of −1, it has 2 O at 2.19 Å, where Sn had 3 O at 2.20 Å (of which 1 O is now 3.18 Å away), and lies 0.6 Å off the site. At a charge of −3, it has 1 O at 2.29 Å, where Sn had 3 O at 2.20 Å (of which 2 O are now 3.67 Å away), and lies 1.6 Å off the site, and 2 O atoms have moved 1.2 Å away from the defect's site.", "HSE06 often makes so wide a gap too narrow, by a few tenths of an eV or, in the widest, by over 2 eV, so levels may lie further from one edge or both than is given, and one just inside the true gap may be missed."], "on_the_method": {"known_error": "Twenty donors' levels were 0.13 eV from measured ones on average, but the eight deeper than 0.1 eV were 0.3 off and the worst 1.2."}}, "run_times": {"this_property": ["Our DFT code, r²SCAN single point (24 atoms, 32 k-points): 14 s on 4 vCPUs (AMD EPYC).", "Our DFT code, HSE06 single point with band energies (24 atoms, 18 k-points, bands at 1 k-point): 74 s on 16 vCPUs (AMD EPYC).", "Our DFT code, r²SCAN single point with band energies (24 atoms, 64 k-points, bands at 4 k-points): 19 s on 4 vCPUs (AMD EPYC).", "Our DFT code, r²SCAN DFPT Γ-point phonons, permittivity and Born charges with their ground state (24 atoms, 32 k-points, further k-points of its own for the field's response): 62 s on 16 vCPUs (AMD EPYC).", "pydefect, finite-size charge corrections, 21 runs: 2 to 3 s each on 4 vCPUs (AMD EPYC), summing to 53 s.", "Its runs, timed or not, include those on the perfect crystal, and the semilocal search for the defect's structures."]}}